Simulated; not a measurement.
{"formula": "Pb3Se2Br2", "space_group": "C2/m", "property": "effective masses", "method": {"name": "r²SCAN+rVV10 without spin–orbit coupling or phonons, as the bare bands' conductivity masses, averaged over each edge's carriers at 300 K", "program": "The DFT code and BoltzTraP2 26.3.1", "known_error": "Without spin–orbit coupling, masses in compounds of Tl, Pb, Bi, Po or At can be far off, and in our tests on two lead chalcogenides were about four times the measured ones or more."}, "notes": ["A carrier's mass is the harmonic mean over directions.", "The distance to the next band is the least at one k-point, among the states within 0.1 eV of the edge.", "Spin–orbit coupling on its heavy atoms can change the masses markedly.", "Coordinates of k are in the reciprocal axes of the conventional cell.", "The remaining notes are on the crystal's structure and ground state.", "Without spin–orbit coupling, the gap in r²SCAN+rVV10 of a compound of Pb, Bi or Po can be far wider than the real one, as it is in PbTe and Bi₂Te₃.", "With spin–orbit coupling a gap in r²SCAN+rVV10 is usually too narrow, so it needn't be nearer the real one than the gap without."], "structure": {"cell": {"a": 14.288, "b": 4.33, "c": 7.548, "beta": 98.07}, "sites": [["Pb", "2a", 0, 0, 0], ["Pb", "4i", 0.2492, 0, 0.7625], ["Se", "4i", 0.3685, 0, 0.1073], ["Br", "4i", 0.1146, 0, 0.3702]], "relaxed_in": "r²SCAN+rVV10", "starting_structure": "a calculated one from the Alexandria database"}, "values": {"electron_mass_mₑ": 0.3, "electron_masses_by_direction_mₑ": {"along b": 0.17, "at 11° from the normal to the bc plane": 0.28, "at 11° from c": 1.3}, "electron_density_of_states_mass_mₑ": 0.47, "effective_density_of_conduction_states_at_300_K_per_cm3": 8.2e+18, "conduction_bottom_at": "zone-boundary point k = (1, 0, 0)", "distance_to_the_next_conduction_band_eV": 0.71, "hole_mass_mₑ": 0.51, "hole_masses_by_direction_mₑ": {"along b": 0.21, "at 8° from the normal to the bc plane": 1.1, "at 8° from c": 2.9}, "hole_density_of_states_mass_mₑ": 1.1, "effective_density_of_valence_states_at_300_K_per_cm3": 3e+19, "valence_top_at": "zone-boundary point k = (1, 0, 0)", "distance_to_the_next_valence_band_eV": 0.66}, "ground_state": {"method": "r²SCAN+rVV10", "program": "dft", "energy_above_hull_meV_per_atom": 42, "magnetic_order": "none"}, "run_times": {"this_property": ["r²SCAN+rVV10 single point with band energies, 2 runs (7 atoms, 48 k-points): 6 s (bands at 1 k-point) and 12 s (bands at 69 k-points) on 4 vCPUs (AMD EPYC).", "r²SCAN+rVV10 single point with band energies, 4 runs (7 atoms, 48 k-points): from 8 s (bands at 260 k-points) to 11 s (bands at 320 k-points) on 16 vCPUs (AMD EPYC), summing to 37 s.", "BoltzTraP2, band interpolation and Boltzmann transport (7 atoms, 2 bands, 589 irreducible k-points): 5 s on 4 vCPUs (Intel Xeon).", "Together these used 11 vCPU-minutes."]}}